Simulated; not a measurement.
{"formula": "SrAl2O4", "space_group": "P6_3", "property": "point defect", "of": {"defect": "interstitial H"}, "method": {"name": "r²SCAN supercell at one k-point, searched from several starting structures in PBEsol, corrected for its size, and set against HSE06's band edges", "program": "VASP 6.6.1, with our DFT code for the band edges and the permittivity, and pydefect 0.10.1 for the correction", "known_error": "Hydrogen's levels were 0.07 eV from measured ones on average in eight semiconductors, though in wide gaps it came out deep where a shallow state is also seen; formation energies were 0.5 eV off for Schottky and Frenkel pairs, nearly all in halides, and a like calculation of neutral oxygen vacancies was 0.8 eV off."}, "notes": ["Charges from +1 to −1 were calculated, in a supercell of 126 atoms whose images lie 12.2 Å apart. There, at one mean-value k-point, away from Γ, VASP relaxed eleven defect structures with PBEsol, and then, with r²SCAN, the best at each charge that the defect held. A relaxation stops, often at its first step in the second functional, once it is predicted to gain under 4 meV more in the first or 8 meV in the second, and that gain is counted. One that runs out of steps may have up to 50 meV left. The size correction (after Kumagai and Oba) uses a static permittivity of 10.0 to 10.1 by axis.", "Only its likeliest places were calculated, so a lower one may have been missed. Only the nearest neighbours are listed, so longer bonds may be left out. HSE06 often makes so wide a gap too narrow, by a few tenths of an eV or, in the widest, by over 2 eV, so levels may lie further from one edge or both than is given, and one just inside the true gap may be missed. The edges' error also passes into the formation energies of charged states, and of those with a shallow or localised carrier.", "The remaining notes are on the crystal's structure and ground state.", "A real form can lie above another if it is made at high pressure or temperature. DFT can also misrank two forms, as r²SCAN puts rutile above anatase, and hcp Co above bcc.", "The gap in r²SCAN is typically 20 to 30% too narrow, by our tests."], "caution": "The crystal's structure or ground state is in some doubt; see the notes after the results.", "values": {"host_band_gap_eV": 5.83, "stable_charges": [1, -1], "transition_levels": [{"charges": "+1/-1", "above_valence_band_eV": 3.93, "below_conduction_band_eV": 1.9}], "formation_energy_with_fermi_level_at_valence_band_top_eV": {"+1": -1.93, "0": 2.97, "-1": 5.92}, "formation_energy_with_fermi_level_in_mid_gap_eV": 0.98, "growth_for_these_energies": {"favours_the_defect": "most", "chemical_potentials_from_elements_at_0_K_eV": {"H": -0.71}, "in_equilibrium_with": ["H₂ gas at 1000 K and 1 bar"]}}, "structure": {"cell": {"a": 8.905, "c": 8.401}, "sites": [["Sr", "2a", 0, 0, 0], ["Sr", "2b", "1/3", "2/3", 0.0163], ["Sr", "2b", "1/3", "2/3", 0.478], ["Al", "6c", 0.016, 0.3391, 0.3122], ["Al", "6c", 0.0201, 0.3364, 0.7045], ["O", "6c", 0.0935, 0.5514, 0.2397], ["O", "6c", 0.0948, 0.3677, 0.5079], ["O", "6c", 0.1113, 0.231, 0.2202], ["O", "6c", 0.2081, 0.418, 0.8214]], "relaxed_in": "r²SCAN", "starting_structure": "a calculated one from the Materials Project"}, "ground_state": {"method": "r²SCAN", "program": "our DFT code", "energy_above_hull_meV_per_atom": 7, "magnetic_order": "none"}, "notes_on_the_results": {"notes": ["Aligned by the mean electrostatic potential, HSE06's valence-band top lies 0.81 eV below r²SCAN's, and its conduction-band bottom 0.21 eV above r²SCAN's, whose gap is 4.80 eV with the supercell's settings. Unless it is said below, a deep level stays put while those edges move, so its depth changes by that edge's shift.", "The level (+1/−1) takes more than one electron at once (negative U), and there the charge 0 lies 0.97 eV higher.", "At a charge of +1, it has 1 O at 1.00 Å. At a charge of −1, it has 1 Al at 1.87 Å.", "H₂ is taken as no richer than at 1000 K and 1 bar, and all else is at 0 K. Steam and hydrogen's other gaseous compounds are counted only as solids at 0 K, so in a crystal that hydrogen reduces easily the true formation energy is higher. With the Fermi level less than 1.93 eV above the valence-band top its energy is below zero, so it would form until it had pushed the Fermi level back.", "The remaining notes are on the crystal's structure and ground state.", "The crystal lies 7 meV per atom above another structure of this formula, a measured one (COD 2002284) in space group P2_1."]}, "run_times": {"this_property": ["Our DFT code, r²SCAN single point (42 atoms, 3×3×3 k-mesh): 24 s on 4 vCPUs (AMD EPYC).", "Our DFT code, HSE06 single point (42 atoms, 3×3×3 k-mesh): 2.6 min on 16 vCPUs (AMD EPYC).", "Our DFT code, r²SCAN single point with band energies (42 atoms, 4×4×4 k-mesh, bands at 4 k-points): 15 s on 16 vCPUs (AMD EPYC).", "Our DFT code, r²SCAN DFPT Γ-point phonons, permittivity and Born charges with their ground state (42 atoms, 3×3×3 k-mesh, further k-points of its own for the field's response): 3.4 min on 16 vCPUs (AMD EPYC).", "pydefect, finite-size charge corrections, 11 runs: 2 to 3 s each on 4 vCPUs (AMD EPYC), summing to 26 s.", "Its runs, timed or not, include those on the perfect crystal, and any on an element, but not those behind its hull of competing phases."]}}